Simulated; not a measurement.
{"formula": "Ba2Mg3Ag", "space_group": "R-3m", "property": "orbital make-up of the electronic states", "method": {"name": "r²SCAN, with Löwdin's projections of the states", "program": "our DFT code", "known_error": "In our tests on 61 crystals, our DFT code and VASP agreed within 0.05 eV on a centre and 1 point on a share nine times in ten, but another choice of orbitals often changes a share by 10 to 60% of itself, and typically moves a centre by 0.1 eV, or by 0.3 for an early metal's d and 0.7 for a metal's p."}, "notes": ["Our DFT code projects the states on free atoms' orbitals, made orthogonal by Löwdin's method, and our own script averages over energy, so counts and shares are approximate.", "A shell's centre is the mean energy of the middle 80% of its filled states, over all its element's atoms, and its marks are the means around their 10% and 90% points. Its count includes its share of the bonds, so a formally empty shell has one too.", "Energies are from the Fermi level, and states are counted down to −12 eV, or −17 for Ba 5p. A shell may have gaps between its marks, so its centre is a mean and needn't be a level. Weight in a distant band can pull a mark far out, and the centre too.", "Densities of states are of both spins, and are converged to about 5%, except beside narrow peaks and in dips. Those at the Fermi level are averaged over about 0.1 eV, so beside a steep edge they take in its tail.", "The empty d shell of Ba is projected on for the shares, and not for the counts.", "The d shell of Ba is wide enough to take in part of the neighbours' states, so its weight at the Fermi level can be too high.", "These states are calculated without spin–orbit coupling, which would split Ba 5p."], "caution": "Some of these results are doubtful; see the notes after them.", "values": {"filled_shells": {"Ba 5p": {"electrons_per_atom": 6.0, "centre_eV": -14.2, "lower_mark_eV": -14.5, "upper_mark_eV": -13.9}, "Ag 4d": {"electrons_per_atom": 9.9, "centre_eV": -4.64, "lower_mark_eV": -4.8, "upper_mark_eV": -4.5}}, "states_at_the_fermi_level_per_eV_per_atom": 0.93, "mean_states_per_eV_per_atom_in_ranges_from_the_fermi_level": {"−1.5 to 0 eV": 0.59, "−0.3 to 0 eV": 0.94, "0 to 0.3 eV": 0.82, "0 to 1.5 eV": 0.79}, "shares_at_the_fermi_level_percent": {"Ba 5d": 56, "Ag 4d": 1, "the rest": 43}, "states_at_the_fermi_level_per_eV_per_atom_of_its_element": {"Ba 5d": 1.57, "Ag 4d": 0.034}}, "structure": {"cell": {"a": 6.361, "c": 16.291}, "sites": [["Ba", "6c", 0, 0, 0.3729], ["Mg", "9d", 0.5, 0, 0.5], ["Ag", "3a", 0, 0, 0]], "relaxed_in": "r²SCAN", "starting_structure": "a calculated one from the Alexandria database"}, "ground_state": {"method": "r²SCAN", "program": "our DFT code", "energy_above_hull_meV_per_atom": 64, "magnetic_order": "none"}, "notes_on_the_results": {"notes": ["Within 1.5 eV of the Fermi level the density of states, per eV and atom and averaged over about 0.1 eV, is highest (1.08) at +0.95 eV. Within 1.5 eV of the Fermi level it is lowest (0.17) at −0.85 eV.", "The rest of the states lies in shells that aren't named, such as most elements' outer s, or in no orbital, as between the atoms. At the Fermi level it is so large that the named shells are a poor description. Most metals' empty p shells aren't projected on, so their neighbours' counts and shares take in part of that weight."]}, "run_times": {"this_property": ["Our DFT code, r²SCAN single point with density of states, 2 runs (6 atoms, 7×7×7 k-mesh, 13×13×13 k-mesh for the density of states): 13 to 14 s each on 16 vCPUs (AMD EPYC).", "Of these, the runs added for the analysis of the shells (methods run: r²SCAN) used 3.5 vCPU-minutes.", "Of these, the runs added for the analysis of the Fermi level (methods run: r²SCAN) used 3.7 vCPU-minutes.", "A calculation may also rest on runs that weren't added for it."]}}